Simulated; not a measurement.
{"material": "amorphous SiO₂/largely crystalline HfO₂ with an oxide layer of 50% Ba and 50% Te", "family": "dipole layers between amorphous silica and largely crystalline hafnia", "design": {"dopant": "Te", "codopant": "Ba", "share": 50}, "added_cations_1e14_per_cm2": {"Ba": 3.63, "Te": 3.63}, "method": "Learned potentials made this structure. NEP89 quenched the two films, and PET-MAD relaxed them, and then, with every mass set to 25 u, melted the middle of the stack at 5000 K, held it at 3200 K for 4.5 ps, cooled it to 1400 K in 9 ps and then to 100 K, and relaxed it. r²SCAN at 500 eV (PAW, Γ point, dipole correction) then relaxed it for up to 12 steps, towards 0.12 eV/Å. Atoms tagged 0 stayed where the potentials put them, and those tagged 2 moved as one body. The undoped stacks' and crystalline oxides' values were calculated beforehand in the DFT code, with the same PAW files. A threshold shift is the vacuum step of a blank, which is the same stack with a layer of HfO₂, less this stack's.", "check_against_measurements": "This method missed its check: for six elements, differences between mean shifts were 0.32 V off, where 0.25 was allowed and predicting no change gives 0.44. That supports a large change's direction, and not its size. The other quantities are unchecked. No measured shift was compared for Ba. No measured shift was compared for Te.", "limits": "There is no silicon channel, gate metal or fixed charge, and the layer was put at the interface by hand. The potentials have no explicit long-range electrostatics. PET-MAD's energies favour large dipoles more than r²SCAN's do, so it probably exaggerates differences between layers. The slab's free faces can set its gap. The melt's height is fixed by an assumed volume for each oxide, which the added thickness mostly repeats.", "note": "This is one small glass. Its step scatters from glass to glass by 0.6 to 1.2 V, depending on the layer, so only the mean of many is a prediction. A state's shares are as the DFT code divides it among the atoms, and another division would give other shares.", "zero_of_the_shifts": "The blank only adds HfO₂ to HfO₂, which should shift nothing, yet its vacuum step lies 0.26 ± 0.05 V from that of the stack with no layer, for an unknown cause. So the zero of these shifts is unsure by about that much, and those from the blank were mostly more negative than the measured ones.", "threshold_shift_of_all_cells_V": {"mean": -1.042, "standard_error": 0.08, "cells": 127, "mean_from_the_stack_with_no_layer": -0.766}, "r2SCAN": {"vacuum_step_hafnia_less_silica_eV": -0.208, "slab_gap_eV": 3.373, "highest_filled_state_shares": {"Si": 0.0, "O": 0.92, "Hf": 0.04, "Ba": 0.03, "Te": 0.0}, "lowest_empty_state_shares": {"Si": 0.02, "O": 0.46, "Hf": 0.01, "Ba": 0.03, "Te": 0.49}, "threshold_shift_V": -1.332, "largest_force_left_eV_per_angstrom": 0.437, "dopants": {"Ba": {"effective_coordination_number": 6.82, "oxygen_bond_angstrom": 2.773, "share_of_its_oxygens_on_Si": 0.46, "share_of_its_oxygens_on_Hf": 0.38}, "Te": {"effective_coordination_number": 3.33, "oxygen_bond_angstrom": 1.916, "share_of_its_oxygens_on_Si": 0.42, "share_of_its_oxygens_on_Hf": 0.17}}, "Si_O_Si_bridges": 43, "oxygens_on_one_Si": 10, "O_O_bonds": 0}, "structure_from_the_learned_potentials": {"cell_angstrom": [10.5, 10.5, 30.0], "elements": "Si O Si O O O O Si Si Si O Si Si O O O O O Si O O O Si Si O O Si O O Si Si O Si O O O O O Si O O Si O O O O O Si Si O O O O Si Si O O O O O O Si Si O O O O Si O Si O O O Hf Hf O Hf Hf O Hf Hf O O O O O O O O O Hf Hf Hf O O O O O O O Hf Hf Hf Hf O O O O Hf O O O Hf O O Hf O O O O O Hf O O O O O Hf O O O O Hf O Hf Hf Hf Hf O O O O O Hf Ba O O Te O O O O O O O Te O Ba Te O Te O Ba Ba", "tags": "11111001000011011001110101010110000100111000010100101100000111001011101122211121121121111122211112121112121211111212221211212212111211111211122111111111111111111111", "positions_angstrom": [[6.412, 6.972, 9.623], [8.921, 9.836, 12.164], [1.685, 4.559, 10.569], [4.893, 8.966, 13.837], [1.927, 1.455, 12.621], [4.228, 0.771, 5.961], [3.615, 0.023, 8.315], [10.174, 6.475, 10.059], [8.544, 1.323, 6.077], [1.654, 8.799, 6.581], [7.317, 7.693, 6.058], [6.32, 3.353, 6.113], [7.738, 4.696, 10.979], [7.495, 3.538, 9.84], [10.498, 6.438, 8.502], [6.56, 5.796, 10.775], [9.134, 5.364, 10.495], [3.289, 8.769, 6.412], [4.272, 9.977, 6.93], [6.85, 8.277, 10.346], [9.979, 1.549, 13.292], [0.389, 8.13, 16.823], [1.027, 1.058, 5.792], [6.079, 3.123, 9.148], [3.034, 5.487, 7.978], [5.476, 2.108, 10.294], [7.544, 6.204, 6.7], [9.736, 7.904, 10.639], [8.376, 9.32, 7.941], [4.642, 10.324, 13.069], [3.912, 2.269, 15.061], [3.107, 3.1, 7.087], [0.102, 6.146, 6.922], [7.594, 2.522, 5.528], [7.888, 10.376, 5.661], [7.736, 1.67, 11.955], [9.104, 5.886, 6.394], [1.35, 9.315, 8.123], [2.056, 0.289, 11.553], [9.823, 10.48, 9.806], [1.077, 6.074, 10.777], [2.081, 4.222, 7.622], [1.308, 1.248, 7.398], [0.946, 4.78, 6.615], [2.177, 1.953, 5.014], [5.595, 9.755, 19.412], [8.712, 1.345, 7.721], [6.537, 1.084, 10.989], [7.343, 9.203, 6.661], [6.665, 4.953, 6.12], [4.41, 1.061, 14.078], [1.139, 9.95, 5.534], [3.428, 10.048, 11.969], [4.041, 5.486, 9.24], [8.544, 0.18, 8.845], [5.803, 9.532, 7.053], [6.145, 2.661, 7.591], [0.892, 7.412, 6.272], [7.179, 6.339, 8.279], [5.034, 6.214, 13.722], [1.429, 3.862, 9.116], [8.625, 0.738, 12.936], [2.012, 0.276, 8.509], [4.918, 3.121, 5.276], [3.266, 4.993, 10.624], [10.025, 1.533, 5.432], [1.929, 0.814, 10.025], [9.993, 9.433, 11.022], [5.129, 4.378, 8.99], [3.613, 2.255, 5.787], [4.741, 6.927, 9.401], [7.236, 0.447, 9.703], [2.098, 9.593, 23.137], [9.104, 7.922, 24.268], [0.365, 5.485, 22.659], [0.38, 6.325, 20.692], [9.12, 2.592, 22.013], [5.065, 4.949, 15.116], [9.114, 4.496, 23.165], [2.059, 2.16, 17.841], [5.59, 7.895, 20.559], [7.355, 6.677, 24.395], [9.414, 8.634, 14.556], [7.361, 1.016, 21.831], [5.602, 1.529, 23.842], [2.073, 1.728, 19.979], [2.135, 9.694, 19.389], [2.565, 6.954, 18.702], [4.264, 5.974, 16.58], [3.949, 1.025, 18.045], [3.845, 0.194, 23.674], [7.346, 0.193, 23.686], [5.602, 7.93, 24.261], [0.37, 8.865, 20.891], [3.849, 3.554, 21.644], [3.842, 8.807, 20.976], [9.87, 4.132, 14.125], [3.857, 9.116, 24.978], [0.316, 0.957, 18.007], [9.105, 1.526, 23.858], [7.356, 0.265, 19.924], [4.049, 5.565, 18.612], [0.366, 0.215, 19.914], [3.865, 5.488, 22.658], [3.987, 6.118, 20.679], [2.104, 1.53, 23.84], [7.313, 6.175, 20.739], [2.093, 7.023, 22.461], [5.489, 2.388, 18.109], [3.807, 1.013, 21.848], [5.525, 1.819, 20.093], [5.67, 6.981, 18.731], [2.096, 2.585, 22.018], [5.615, 4.502, 23.154], [8.675, 4.248, 18.569], [0.344, 0.192, 23.685], [5.595, 7.022, 22.455], [3.854, 6.675, 24.398], [3.27, 3.744, 18.303], [0.35, 9.112, 24.986], [7.044, 8.818, 16.102], [3.816, 0.204, 19.966], [7.344, 9.114, 24.986], [5.83, 4.337, 18.49], [2.114, 4.5, 23.156], [0.355, 6.671, 24.404], [7.359, 3.567, 21.618], [7.37, 5.486, 22.657], [0.36, 3.581, 21.6], [7.346, 8.829, 20.964], [1.988, 8.232, 14.46], [5.604, 9.594, 23.126], [9.286, 2.449, 17.969], [9.058, 9.779, 19.423], [7.366, 5.676, 18.859], [9.126, 7.899, 20.525], [5.602, 2.614, 22.055], [2.101, 7.925, 24.266], [9.151, 1.795, 20.027], [7.731, 4.485, 12.547], [0.357, 1.023, 21.848], [9.107, 7.018, 22.46], [9.098, 9.589, 23.14], [2.1, 7.801, 20.489], [3.279, 7.318, 12.35], [7.853, 0.279, 14.299], [2.572, 1.868, 15.859], [0.436, 7.48, 15.116], [0.544, 3.394, 17.517], [1.035, 3.715, 11.782], [8.702, 2.578, 16.065], [5.161, 2.722, 16.05], [5.853, 0.07, 12.018], [3.719, 3.67, 14.246], [7.263, 1.389, 18.106], [8.077, 3.444, 14.428], [0.974, 9.565, 11.65], [7.094, 7.61, 12.893], [8.53, 9.83, 15.885], [7.16, 4.878, 15.291], [0.894, 2.877, 13.525], [8.759, 7.092, 18.718], [4.371, 8.664, 16.485], [0.376, 5.732, 18.158]]}, "structure_after_r2SCAN": {"cell_angstrom": [10.5, 10.5, 30.0], "elements": "Si O Si O O O O Si Si Si O Si Si O O O O O Si O O O Si Si O O Si O O Si Si O Si O O O O O Si O O Si O O O O O Si Si O O O O Si Si O O O O O O Si Si O O O O Si O Si O O O Hf Hf O Hf Hf O Hf Hf O O O O O O O O O Hf Hf Hf O O O O O O O Hf Hf Hf Hf O O O O Hf O O O Hf O O Hf O O O O O Hf O O O O O Hf O O O O Hf O Hf Hf Hf Hf O O O O O Hf Ba O O Te O O O O O O O Te O Ba Te O Te O Ba Ba", "tags": "11111001000011011001110101010110000100111000010100101100000111001011101122211121121121111122211112121112121211111212221211212212111211111211122111111111111111111111", "positions_angstrom": [[6.415, 6.982, 9.611], [9.042, 9.793, 12.215], [1.697, 4.525, 10.566], [4.694, 9.027, 13.788], [1.898, 1.4, 12.628], [4.228, 0.771, 5.961], [3.615, 0.023, 8.315], [10.189, 6.456, 10.063], [8.544, 1.323, 6.077], [1.654, 8.799, 6.581], [7.317, 7.693, 6.058], [6.32, 3.353, 6.113], [7.737, 4.704, 10.946], [7.509, 3.549, 9.802], [10.498, 6.438, 8.502], [6.575, 5.814, 10.754], [9.153, 5.343, 10.494], [3.289, 8.769, 6.412], [4.272, 9.977, 6.93], [6.838, 8.303, 10.305], [9.995, 1.535, 13.344], [1.027, 7.764, 16.453], [1.027, 1.058, 5.792], [6.088, 3.096, 9.161], [3.034, 5.487, 7.978], [5.514, 2.089, 10.333], [7.544, 6.204, 6.7], [9.753, 7.888, 10.63], [8.376, 9.32, 7.941], [4.663, 10.356, 12.942], [4.127, 2.273, 14.892], [3.107, 3.1, 7.087], [0.102, 6.146, 6.922], [7.594, 2.522, 5.528], [7.888, 10.376, 5.661], [7.804, 1.597, 11.923], [9.104, 5.886, 6.394], [1.35, 9.315, 8.123], [2.08, 0.327, 11.478], [9.808, 10.477, 9.814], [1.091, 6.041, 10.767], [2.081, 4.222, 7.622], [1.308, 1.248, 7.398], [0.946, 4.78, 6.615], [2.177, 1.953, 5.014], [5.983, 9.645, 19.229], [8.712, 1.345, 7.721], [6.576, 1.031, 10.989], [7.343, 9.203, 6.661], [6.665, 4.953, 6.12], [4.599, 1.236, 13.737], [1.139, 9.95, 5.534], [3.513, 10.16, 11.763], [4.051, 5.458, 9.231], [8.544, 0.18, 8.845], [5.803, 9.532, 7.053], [6.145, 2.661, 7.591], [0.892, 7.412, 6.272], [7.179, 6.339, 8.279], [5.053, 6.246, 13.544], [1.425, 3.849, 9.104], [8.673, 0.695, 12.957], [2.012, 0.276, 8.509], [4.918, 3.121, 5.276], [3.277, 4.961, 10.606], [10.025, 1.533, 5.432], [1.906, 0.916, 9.976], [10.043, 9.41, 11.007], [5.121, 4.338, 8.992], [3.613, 2.255, 5.787], [4.745, 6.904, 9.378], [7.216, 0.45, 9.652], [2.513, 9.447, 22.895], [9.519, 7.776, 24.026], [0.78, 5.339, 22.417], [0.778, 6.2, 20.452], [9.532, 2.452, 21.792], [5.198, 4.993, 14.938], [9.528, 4.35, 22.923], [2.393, 2.105, 17.655], [5.975, 7.783, 20.334], [7.77, 6.531, 24.154], [9.271, 8.419, 14.709], [7.765, 0.874, 21.607], [6.017, 1.384, 23.6], [2.462, 1.609, 19.762], [2.552, 9.593, 19.098], [2.948, 6.926, 18.489], [4.448, 5.98, 16.414], [4.336, 1.034, 17.852], [4.26, 0.048, 23.433], [7.761, 0.048, 23.444], [6.016, 7.784, 24.019], [0.767, 8.739, 20.641], [4.266, 3.427, 21.386], [4.226, 8.716, 20.761], [9.906, 4.138, 13.951], [4.272, 8.97, 24.736], [0.693, 0.851, 17.798], [9.52, 1.38, 23.616], [7.776, 0.081, 19.725], [4.399, 5.474, 18.425], [0.743, 0.084, 19.68], [4.28, 5.342, 22.416], [4.353, 6.022, 20.455], [2.518, 1.384, 23.598], [7.768, 6.019, 20.482], [2.508, 6.877, 22.219], [5.986, 2.207, 17.831], [4.244, 0.906, 21.614], [6.0, 1.714, 19.827], [6.066, 6.825, 18.555], [2.509, 2.458, 21.793], [6.03, 4.356, 22.913], [9.041, 4.06, 18.474], [0.759, 0.046, 23.443], [6.01, 6.876, 22.213], [4.269, 6.529, 24.156], [3.28, 3.855, 18.139], [0.765, 8.966, 24.744], [6.869, 8.832, 15.993], [4.221, 0.112, 19.741], [7.759, 8.969, 24.744], [6.129, 4.182, 18.211], [2.529, 4.354, 22.914], [0.77, 6.525, 24.162], [7.776, 3.423, 21.392], [7.784, 5.34, 22.415], [0.77, 3.445, 21.348], [7.766, 8.678, 20.721], [1.61, 7.935, 13.826], [6.018, 9.449, 22.884], [9.629, 2.324, 17.741], [9.462, 9.598, 19.154], [7.736, 5.533, 18.598], [9.538, 7.712, 20.252], [6.018, 2.479, 21.826], [2.516, 7.779, 24.024], [9.521, 1.615, 19.789], [7.688, 4.452, 12.502], [0.757, 0.89, 21.611], [9.522, 6.873, 22.218], [9.513, 9.443, 22.898], [2.499, 7.701, 20.281], [3.356, 7.398, 12.068], [7.859, 0.236, 14.291], [2.884, 1.677, 15.708], [0.306, 7.204, 14.867], [0.81, 3.222, 17.1], [1.081, 3.669, 11.777], [8.744, 2.681, 15.975], [5.424, 2.696, 15.828], [5.964, -0.08, 11.964], [3.778, 3.706, 14.21], [7.676, 1.09, 17.801], [8.117, 3.475, 14.335], [1.067, 9.549, 11.496], [7.046, 7.722, 12.944], [8.391, 9.764, 15.916], [7.3, 4.982, 15.16], [0.914, 2.85, 13.524], [9.158, 6.916, 18.419], [3.832, 8.595, 16.406], [0.839, 5.508, 17.971]]}, "run_times": ["melt and quench of 2 cells with the learned potential PET-MAD, 64 runs (164 atoms): 2,436 to 5,922 s each on 4 vCPUs (AMD EPYC, Intel Xeon).", "r²SCAN relaxation, 127 runs (164 atoms): 134 to 1,048 s each on 16 vCPUs (AMD EPYC, Intel Xeon).", "HSE06 single point, 4 runs (164 atoms): 400 to 877 s each on 16 vCPUs (AMD EPYC, Intel Xeon)."]}